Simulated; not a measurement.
{"series": "Capture at the levels of Ga_Hf–Ga_Hf in Hf₀.₅Zr₀.₅O₂ in hafnia's polar orthorhombic form, with Hf and Zr in alternate (001) planes", "what_changes": "the charge", "about": "These values are gathered from the members' own records, and the series may have further members that aren't given here. A pair of members is compared in the methods that have both. The methods disagree on it if two put it in opposite orders, each by more than any stated margin, and it's otherwise too close to tell if one is within that margin. Signs are counted likewise. A percentage is null where the mean size is within the margin. Agreement between methods doesn't show that they're right.", "quantities": [{"quantity": "the level above the valence band, in eV", "methods_and_checks": ["DFT, in supercells of 120 to 224 sites, with the screened hybrid HSE06, r²SCAN with 1/ε∞ of exact exchange (DD-r²SCAN), the middle-range hybrid HISS and plain r²SCAN. Each has its own band edges and its own curves, along the line between the two charges' minima. A small v is a vacancy. HSE06's levels passed their lab check, missing 55 measured ones, mostly in Si, Ge and GaN, by 0.13 eV on average (10% of the gap), while HISS's and r²SCAN's failed it. HSE06's differences within a host missed by 0.14 eV, nearly their own mean size, its only three in oxides were about 0.4 eV too shallow, and no gate oxide or silicon nitride was checked."], "members": [{"member": "(+1/0)", "note": "Its own record has further notes. It's outside the gap in r²SCAN. The search for starts, in HSE06 or r²SCAN, met a state well under its own lowest Ga_Hf–Ga_Hf(+1), at this charge or another, in which the host had rearranged further or another defect had formed. That state wasn't taken as a start.", "HSE06": 0.63, "DD-r²SCAN": 1.07, "HISS": 1.2, "r²SCAN": -0.06}, {"member": "(0/-1)", "note": "-1 is never the stable charge. Its own record has further notes.", "HSE06": 2.05, "DD-r²SCAN": 2.19, "HISS": 2.63, "r²SCAN": 1.01}, {"member": "(-1/-2)", "note": "-1 is never the stable charge.", "HSE06": 1.3, "DD-r²SCAN": 1.73, "HISS": 1.88, "r²SCAN": 0.62}, {"member": "(-2/-3)", "note": "-3 is never the stable charge. Its own record has further notes. It's outside the gap in r²SCAN.", "HSE06": 5.54, "DD-r²SCAN": 5.98, "HISS": 6.26, "r²SCAN": 4.7}], "agreement": {"margin": 0.03, "all methods": {"on_each_pair's_order": {"agree": 6, "disagree": 0}}, "DD-r²SCAN against HSE06": {"on_each_member's_sign": {"agree": 4, "disagree": 0}, "on_each_pair's_order": {"agree": 6, "disagree": 0}, "mean_difference": 0.363, "mean_absolute_difference_as_percent_of_the_mean_size": 15.2, "mean_absolute_difference_in_changes_between_members_as_percent_of_their_mean_size": 5.9}, "HISS against HSE06": {"on_each_member's_sign": {"agree": 4, "disagree": 0}, "on_each_pair's_order": {"agree": 6, "disagree": 0}, "mean_difference": 0.612, "mean_absolute_difference_as_percent_of_the_mean_size": 25.7, "mean_absolute_difference_in_changes_between_members_as_percent_of_their_mean_size": 2.9}, "r²SCAN against HSE06": {"on_each_pair's_order": {"agree": 6, "disagree": 0}, "mean_difference": -0.812, "mean_absolute_difference_as_percent_of_the_mean_size": 34.1, "mean_absolute_difference_in_changes_between_members_as_percent_of_their_mean_size": 7.9}}}, {"quantity": "the mean of the two charges' relaxation energies, in eV", "methods_and_checks": ["DFT, in supercells of 120 to 224 sites, with the screened hybrid HSE06, r²SCAN with 1/ε∞ of exact exchange (DD-r²SCAN), the middle-range hybrid HISS and plain r²SCAN. Each has its own band edges and its own curves, along the line between the two charges' minima. A small v is a vacancy. These missed their lab check: 20 in HSE06, mostly in GaN, were too large by 0.17 eV on average (53% of their mean), as an offset and not a factor, though changes within a host were good to 28%."], "members": [{"member": "(+1/0)", "note": "Its own record has further notes. HSE06's, DD-r²SCAN's and r²SCAN's rest on an extended curve.", "HSE06": 1.3, "DD-r²SCAN": 1.41, "HISS": 1.54}, {"member": "(0/-1)", "note": "-1 is never the stable charge. Its own record has further notes. HSE06's, DD-r²SCAN's, HISS's and r²SCAN's rest on an extended curve. In r²SCAN the relaxation energy of Ga_Hf–Ga_Hf(0) is from a calculated point that the curves leave out, where the carrier has partly spread.", "HSE06": 3.47, "DD-r²SCAN": 3.61, "HISS": 4.15}, {"member": "(-1/-2)", "note": "-1 is never the stable charge. HSE06's and r²SCAN's rest on an extended curve.", "HSE06": 1.57, "DD-r²SCAN": 1.59, "HISS": 1.74, "r²SCAN": 1.32}, {"member": "(-2/-3)", "note": "-3 is never the stable charge. Its own record has further notes. HSE06's, DD-r²SCAN's, HISS's and r²SCAN's rest on an extended curve.", "HSE06": 1.37, "HISS": 1.67}]}, {"quantity": "the classical barrier to capturing an electron, in eV, where the level is in the gap and the curves give one under 2.5", "methods_and_checks": ["DFT, in supercells of 120 to 224 sites, with the screened hybrid HSE06, r²SCAN with 1/ε∞ of exact exchange (DD-r²SCAN), the middle-range hybrid HISS and plain r²SCAN. Each has its own band edges and its own curves, along the line between the two charges' minima. A small v is a vacancy. These missed their lab check: half of 16 in HSE06 were 0.12 to 2.3 eV where the measured activation energy is under 0.09, so a high one doesn't show that the real capture is slow."], "members": [{"member": "(+1/0)", "note": "Its own record has further notes. HSE06's is over 2.5."}, {"member": "(0/-1)", "note": "-1 is never the stable charge. Its own record has further notes. HSE06's, DD-r²SCAN's, HISS's and r²SCAN's rest on an extended curve.", "HSE06": 0.03, "DD-r²SCAN": 0.0, "HISS": 0.04, "r²SCAN": 0.01}, {"member": "(-1/-2)", "note": "-1 is never the stable charge."}, {"member": "(-2/-3)", "note": "-3 is never the stable charge. Its own record has further notes. HSE06's, DD-r²SCAN's and HISS's rest on an extended curve."}]}, {"quantity": "the classical barrier to capturing a hole, in eV, where the level is in the gap and the curves give one under 2.5", "methods_and_checks": ["DFT, in supercells of 120 to 224 sites, with the screened hybrid HSE06, r²SCAN with 1/ε∞ of exact exchange (DD-r²SCAN), the middle-range hybrid HISS and plain r²SCAN. Each has its own band edges and its own curves, along the line between the two charges' minima. A small v is a vacancy. These missed their lab check: half of 16 in HSE06 were 0.12 to 2.3 eV where the measured activation energy is under 0.09, so a high one doesn't show that the real capture is slow."], "members": [{"member": "(+1/0)", "note": "Its own record has further notes. HSE06's and DD-r²SCAN's rest on an extended curve.", "HSE06": 0.08, "DD-r²SCAN": 0.02, "HISS": 0.02}, {"member": "(0/-1)", "note": "-1 is never the stable charge. Its own record has further notes."}, {"member": "(-1/-2)", "note": "-1 is never the stable charge. HSE06's, DD-r²SCAN's, HISS's and r²SCAN's rest on an extended curve.", "HSE06": 0.0, "DD-r²SCAN": 0.03, "HISS": 0.01, "r²SCAN": 0.07}, {"member": "(-2/-3)", "note": "-3 is never the stable charge. Its own record has further notes. HSE06's is over 2.5."}]}]}